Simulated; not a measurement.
{"formula": "YB2", "space_group": "P6/mmm", "property": "core-level shift in X-ray photoemission", "of": {"line": "B 1s", "reference": "ZrB₂, in space group 191"}, "method": {"name": "r²SCAN without spin–orbit coupling, with a core electron lifted to the Fermi level on one atom in a supercell of 54 atoms, and the valence electrons relaxed (ΔSCF). Our own script subtracts the reference crystal's result", "program": "VASP 6.6.1", "known_error": "In our tests on 43 lines of metals it missed the measured shifts by 0.3 eV on average, and Pd's and Pt's in intermetallics were about 0.6 too high."}, "notes": ["A positive shift is a higher binding energy than the reference's. The initial-state part is from the level's depth in the ground state, and the screening part is positive where the hole is screened less well than in the reference. Satellites, vibrations and surfaces are left out.", "The level's depth is from the crystal's own cell, and the screening part from two runs of the supercell with the same settings, with the hole and without. There the hole's atom is a species of its own, and the others may have softer PAW files.", "The reference was calculated at its measured structure."], "values": {"binding_energy_from_the_fermi_level_eV": 186.65, "binding_energy_shift_eV": -1.25, "initial_state_part_eV": -0.98, "screening_part_eV": -0.26, "counted_from": "the Fermi level", "reference_counted_from": "the Fermi level"}, "structure": {"cell": {"a": 3.299, "c": 3.866}, "sites": [["Y", "1a", 0, 0, 0], ["B", "2d", "1/3", "2/3", 0.5]], "relaxed_in": "r²SCAN", "starting_structure": "a measured one from the Crystallography Open Database"}, "ground_state": {"method": "r²SCAN", "program": "our DFT code", "energy_above_hull_meV_per_atom": 0, "magnetic_order": "none"}, "run_times": {"this_property": ["VASP, r²SCAN ground state with its core levels, 2 runs (3 atoms): 22 s (6,800 k-points) and 29 s (8,379 k-points) on 16 vCPUs (AMD EPYC).", "VASP, r²SCAN ΔSCF core-level binding energy from a ground state and a core-hole run, 2 runs: 5.2 min (54 atoms, 4×4×4 k-mesh) and 12 min (81 atoms, 48 k-points) on 16 vCPUs (AMD EPYC).", "Together these used 4.9 vCPU-hours.", "Its runs, timed or not, include those on its reference."]}}